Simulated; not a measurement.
{"formula": "Li5NbO5", "space_group": "C2/m", "property": "lattice thermal conductivity", "of": {"temperature_K": 300}, "method": {"name": "harmonic phonons by finite displacements in r²SCAN", "program": "Our DFT code for the forces and phonopy 4.13 for the interpolation, with our own scripts for the force constants and sums", "known_error": "In our tests of r²SCAN, 11 of 136 crystals with a measured structure had an imaginary mode, and in 7 crystals whose lowest mode was at 20i to 73i cm⁻¹, VASP's lay within 9 cm⁻¹ of it."}, "notes": ["Wavevectors q are in the reciprocal axes of the conventional cell.", "The remaining notes are on the crystal's structure and ground state.", "In a wide-gap oxide of Ti, V, Nb, Ta, Mo or W, the gap in r²SCAN is typically 0 to 15% below the measured edge of absorption, by our tests."], "caution": "The crystal's structure or ground state is in some doubt; see the notes after the results.", "values": {"conductivity_W_per_m_K": null}, "structure": {"cell": {"a": 9.673, "b": 4.01, "c": 5.788, "beta": 108.77}, "sites": [["Li", "2a", 0, 0, 0], ["Li", "4i", 0.2875, 0, 0.1555], ["Li", "4i", 0.3091, 0, 0.6384], ["Nb", "2c", 0, 0, 0.5], ["O", "2d", 0, 0.5, 0.5], ["O", "4i", 0.1462, 0, 0.3263], ["O", "4i", 0.1576, 0, 0.8179]], "relaxed_in": "r²SCAN", "starting_structure": "a calculated one from the Materials Project"}, "ground_state": {"method": "r²SCAN", "program": "our DFT code", "energy_above_hull_meV_per_atom": 10, "magnetic_order": "none"}, "notes_on_the_results": {"notes": ["No conductivity was calculated, since the Boltzmann equation needs every phonon to be real.", "There are imaginary modes at 3 of the 14 wavevectors that were calculated. The lowest calculated mode is 19i cm⁻¹ at the zone-boundary point q = (1, 0, 0). It has 99% of its kinetic energy on Nb, and moves the atoms mostly along b. Nb moves furthest. So the crystal would probably distort at 0 K, unless zero-point motion prevents it. Heat can make such a structure stable, which harmonic phonons can't show.", "The remaining notes are on the crystal's structure and ground state.", "Learned potentials relaxed some other structures of this formula and put them higher, and DFT didn't calculate them, so one may still be lower."]}, "run_times": {"this_property": ["Our DFT code, r²SCAN single point, 104 runs: from 10 s (11 atoms, 128 k-points) to 29 s (22 atoms, 64 k-points) on 4 vCPUs, summing to 33 min.", "Our DFT code, r²SCAN single point, 109 runs (44 atoms, 32 k-points): 10 to 21 s each on 16 vCPUs (AMD EPYC), summing to 27 min.", "Our DFT code, r²SCAN DFPT permittivity and Born charges with their ground state (11 atoms, 100 k-points, further k-points of its own for the field's response): 11 s on 16 vCPUs (AMD EPYC).", "phonopy, phonon spectrum and thermal properties from given force constants (11 atoms): 19 s on 4 vCPUs (Intel Xeon).", "phonopy, phonon density of states from given force constants (11 atoms): 9 s on 4 vCPUs (Intel Xeon).", "Together these used 9.4 vCPU-hours."]}}